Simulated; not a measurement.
{"formula": "NaAl5Ti2O12", "space_group": "Pbam", "property": "refractive index and optical absorption", "method": {"name": "r²SCAN by independent particles, moved to HSE06's gap, without excitons, local fields, phonons or spin–orbit coupling", "program": "dft", "known_error": "In our tests on 54 crystals with direct gaps over 1.2 eV, it missed the refractive index measured below the gap by 3% on average, while Abbe numbers were about a quarter too high, and absorption near the edge was often only half the measured."}, "notes": ["The onsets share the error of HSE06's gap. In our tests on 35 oxides of early transition metals to which it gave over 4 eV, HSE06's gap was always wider than the measured one, mostly an edge of absorption, by 1.0 eV on average.", "The remaining notes are on the crystal's structure and ground state.", "In a wide-gap oxide of Ti, V, Nb, Ta, Mo or W, the gap in r²SCAN is typically 0 to 15% below the measured edge of absorption, by our tests."], "structure": {"cell": {"a": 9.074, "b": 15.354, "c": 2.915}, "sites": [["Na", "2a", 0, 0, 0], ["Al", "2d", 0, 0.5, 0.5], ["Al", "4g", 0.1877, 0.3533, 0], ["Al", "4h", 0.0137, 0.8014, 0.5], ["Ti", "4g", 0.2328, 0.6428, 0], ["O", "4g", 0.1077, 0.5506, 0], ["O", "4g", 0.1051, 0.2472, 0], ["O", "4g", 0.1175, 0.8521, 0], ["O", "4h", 0.141, 0.7049, 0.5], ["O", "4h", 0.1317, 0.4058, 0.5], ["O", "4h", 0.131, 0.1053, 0.5]], "relaxed_in": "r²SCAN", "starting_structure": "a measured one from the Crystallography Open Database"}, "values": {"refractive_index_at_long_wavelengths": 1.86, "electronic_permittivity": 3.47, "refractive_index_at_589_nm": 1.9, "refractive_index_at_589_nm_by_polarisation": {"along a": 1.87, "along b": 1.87, "along c": 1.95}, "birefringence_at_long_wavelengths": 0.074, "birefringence_at_589_nm": 0.084, "abbe_number": 34, "onset_of_direct_absorption_at_1_per_μm_eV": 4.56, "onset_above_band_gap_eV": 0.06, "onset_of_direct_absorption_at_10_per_μm_eV": 5.02, "direct_absorption_at_589_nm_per_μm": 0, "efficiency_of_an_ideal_solar_cell_0.5_μm_thick_by_direct_absorption_percent": 0.0}, "ground_state": {"method": "r²SCAN", "program": "dft", "energy_above_hull_meV_per_atom": 0, "magnetic_order": "none"}, "notes_on_the_results": {"notes": ["Every transition is moved up by 1.26 eV, which makes the least direct gap 4.51 eV, as in HSE06. That is also its band gap.", "The transition across r²SCAN's least direct gap, at Γ, is forbidden or nearly so: its Kane energy 2|p|²/m is under 0.01 eV. The first transition at that point whose mean Kane energy is 1 eV or more lies 0.87 eV higher.", "Some polarisation reaches 1 per μm at 4.54 eV, and at 4.94 eV all of them do, a spread of 0.40 eV. By axis, it is first reached at 4.72 eV along a, 4.94 eV along b and 4.54 eV along c.", "Up to 12 eV, the mean ε₂, smoothed, has peaks of 3.1 at 6.1 eV and 5.7 at 8.7 eV."]}, "run_times": {"this_property": ["HSE06 single point with band energies (40 atoms, 24 k-points, bands at 3 k-points): 36 s on 16 vCPUs (AMD EPYC).", "r²SCAN single point with independent-particle optics, 2 runs (40 atoms, 40 k-points): 45 s (1 k-point for the optics, 77 empty bands) and 17 min (118 empty bands) on 4 vCPUs (AMD EPYC).", "Together these used 81 vCPU-minutes."]}}